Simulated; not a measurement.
{"formula": "NbB", "space_group": "Pnma", "property": "electric field gradients and quadrupole couplings", "method": {"name": "r²SCAN", "program": "dft", "known_error": "In our tests on 74 crystals, 83 quadrupole couplings of various elements lay typically 10% from the measured ones, and within 25% four times in five, though small ones can be far off."}, "notes": ["The gradients are for atoms at rest. Vzz is the tensor's principal value of largest size. A coupling is the size of eQVzz/h, for the isotope's tabulated quadrupole moment Q (Stone, IAEA, INDC(NDS)-0833, 2021)."], "caution": "Some of these results are doubtful; see the notes after them.", "values": {"sites": {"Nb": {"Vzz_1e21_V_per_m2": 2.4, "asymmetry": 0.63, "isotope": "93Nb", "quadrupole_coupling_size_MHz": 18.6, "highest_NQR_line_MHz": 3.0}, "B": {"Vzz_1e21_V_per_m2": -0.38, "asymmetry": 0.65, "Vzz_axis": "at 86° to its shortest bond (to B)", "isotope": "11B", "quadrupole_coupling_size_MHz": 0.372, "highest_NQR_line_MHz": 0.198}}}, "structure": {"cell": {"a": 6.145, "b": 3.175, "c": 4.69}, "sites": [["Nb", "4c", 0.1747, 0.25, 0.1234], ["B", "4c", 0.0317, 0.25, 0.6004]], "relaxed_in": "r²SCAN", "starting_structure": "a calculated one from the Alexandria database"}, "ground_state": {"method": "r²SCAN", "program": "dft", "energy_above_hull_meV_per_atom": 5, "magnetic_order": "none"}, "notes_on_the_results": {"notes": ["By Löwdin's projections, B's p orbital along the axis of Vzz holds 0.93 electrons, and the two across it 0.85 each on average. These counts move charge from anions to cations, so they compare only between sites with like neighbours, and to about 0.03 electron. In our tests an imbalance of under 0.2 electron followed the gradient poorly.", "At Nb, a coarser mesh of k-points may change the gradient by up to a quarter, or by 0.04 × 10²¹ V/m² where it is small.", "The remaining notes are on the crystal's structure and ground state.", "The crystal lies 5 meV per atom above another structure of this formula, a measured one (COD 1511254) in space group Cmcm."]}, "run_times": {"this_property": ["r²SCAN single point with electric field gradients, 2 runs (8 atoms): 7 s (2,080 k-points) and 10 s (4,320 k-points) on 16 vCPUs (AMD EPYC).", "r²SCAN single point (8 atoms, 936 k-points): 13 s on 4 vCPUs (AMD EPYC).", "Together these used 5.4 vCPU-minutes."]}}